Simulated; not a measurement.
{"formula": "Cs2LiAl3F12", "space_group": "R-3m", "property": "point defect", "of": {"defect": "Al on Li's site"}, "method": {"name": "r²SCAN supercell at one k-point, searched from several starting structures in PBEsol, corrected for its size, and set against HSE06's band edges", "program": "VASP 6.6.1, with our DFT code for the band edges and the permittivity, and pydefect 0.10.1 for the correction"}, "notes": ["Charges from +2 to 0 were calculated, in a supercell of 72 atoms whose images lie 9.9 Å apart. There, at one mean-value k-point, away from Γ, VASP relaxed eight defect structures with PBEsol, and then, with r²SCAN, the best at each charge that the defect held. A relaxation stops, often at its first step in the second functional, once it is predicted to gain under 4 meV more in the first or 8 meV in the second, and that gain is counted. One that runs out of steps may have up to 50 meV left. The size correction (after Kumagai and Oba) uses a static permittivity of 5.5 to 8.2 by axis.", "The remaining notes are on the crystal's structure and ground state.", "The gap of a halide in r²SCAN is typically 25 to 35% too narrow, by our tests."], "caution": "Some of these results are doubtful; see the notes after them.", "structure": {"cell": {"a": 6.974, "c": 17.488}, "sites": [["Cs", "6c", 0, 0, 0.373], ["Li", "3a", 0, 0, 0], ["Al", "9d", 0.5, 0, 0.5], ["F", "18h", 0.1255, 0.8745, 0.1821], ["F", "18h", 0.1385, 0.8615, 0.9317]], "relaxed_in": "r²SCAN", "starting_structure": "a measured one from the Crystallography Open Database"}, "values": {"host_band_gap_eV": 9.62, "stable_charges": [2, 0], "further_charges_may_be_stable": true, "transition_levels": [{"charges": "+2/0", "above_valence_band_eV": 8.26, "below_conduction_band_eV": 1.35}], "formation_energy_with_fermi_level_at_valence_band_top_eV": {"+2": -12.99, "+1": -4.28, "0": 3.54}, "formation_energy_with_fermi_level_in_mid_gap_eV": -3.37, "growth_for_these_energies": {"favours_the_defect": "most", "chemical_potentials_from_elements_at_0_K_eV": {"Al": 0.0, "Li": -1.72}, "in_equilibrium_with": ["elemental Al", "solid AlF₃ from the Materials Project", "solid CsAlF₄ from the Materials Project"]}, "opposite_growth": {"chemical_potentials_from_elements_at_0_K_eV": {"Al": -12.54, "Li": -5.25}, "in_equilibrium_with": ["F₂ gas at 1000 K and 1 bar", "solid LiF from the Materials Project", "solid Cs₂LiAlF₆ from the Materials Project"], "adds_to_formation_energy_eV": 9.01}, "capture_of_a_carrier": {"charge_before": 0, "captures": "hole", "zero_phonon_line_eV": 7.82, "relaxation_energy_eV": 2.11, "mean_phonon_energy_meV": 55, "huang_rhys_factor": 38.7, "classical_barrier_to_nonradiative_capture_eV": 3.86, "emission_peak_if_radiative_eV": 5.71, "emission_width_at_300_K_eV": 0.9}}, "ground_state": {"method": "r²SCAN", "program": "our DFT code", "energy_above_hull_meV_per_atom": 0, "magnetic_order": "none"}, "notes_on_the_results": {"notes": ["Aligned by the mean electrostatic potential, HSE06's valence-band top lies 1.13 eV below r²SCAN's, and its conduction-band bottom 0.17 eV above r²SCAN's, whose gap is 8.31 eV with the supercell's settings. Unless it is said below, a deep level stays put while those edges move, so its depth changes by that edge's shift.", "The level (+2/0) takes more than one electron at once (negative U), and there the charge +1 lies 0.44 eV higher.", "At a charge of +2, it has 6 F at 1.84 Å, where Li had 6 F at 2.06 Å. At a charge of 0, it has 3 F at 1.99 Å, where Li had 6 F at 2.06 Å (of which 3 F are now 2.60 Å away), and 3 F atoms have moved 0.7 Å away from the defect's site.", "At a charge of 0 the defect can capture a hole from the valence-band top, which frees 7.82 eV. The atoms then move, by 4.7 amu^½ Å in mass-weighted distance, and give 2.11 eV to phonons, so the emission peaks at 5.71 eV. Of that relaxation, 0.64 eV is the correction for the cell's size, mostly for the ions' polarisation beyond it. The motion and its forces are only those within the cell. By the forces that set off that motion, the phonons' mean energy is 55 meV, and so the Huang–Rhys factor is 39. That makes the band 0.80 eV wide at half its height in the cold, and 0.90 eV at 300 K. The two states' parabolas cross 3.9 eV up, which is the classical barrier to capture without light. Any error in HSE06's gap passes into these energies. This capture is at the level (+1/0), 7.82 eV above the valence-band top and 1.79 eV below the conduction-band bottom. That isn't among the levels above, since the state at a charge of +1 misses being stable by 0.44 eV where it comes nearest. In that state, with one unpaired electron and 57% of the atoms' spin on one Al, it has 4 F at 1.87 to 2.26 Å, where Li had 6 F at 2.06 Å (of which 2 F are now 2.30 Å away). Stiff modes rule the phonons' mean energy, so the Huang–Rhys factor is a lower bound. The hole is taken from its band's edge, though by this method it first traps itself in this crystal, by 1.86 eV, which would lower the zero-phonon line by as much. In our tests in GaN, this method's emission peaks were 0.15 to 0.9 eV too low.", "No run was made at a negative charge, since the search stops where PBEsol shows no level of the defect's own for more electrons, so such a state isn't ruled out.", "F₂ is taken as no richer than at 1000 K and 1 bar, and all else is at 0 K. With the Fermi level less than 6.49 eV above the valence-band top its energy is below zero, so it would form until it had pushed the Fermi level back.", "Only the nearest neighbours are listed, so longer bonds may be left out. HSE06 often makes so wide a gap too narrow, by a few tenths of an eV or, in the widest, by over 2 eV, so levels may lie further from one edge or both than is given, and one just inside the true gap may be missed. The edges' error also passes into the formation energies of charged states, and of those with a shallow or localised carrier."], "on_the_method": {"known_error": "This sort of defect wasn't checked systematically, but donors' levels deeper than 0.1 eV were 0.4 eV from measured ones on average, and anion vacancies' 0.6 eV; formation energies were 0.5 eV off for Schottky and Frenkel pairs, nearly all in halides, and a like calculation of neutral oxygen vacancies was 0.8 eV off."}}, "run_times": {"this_property": ["Our DFT code, r²SCAN single point (18 atoms, 50 k-points): 7 s on 4 vCPUs (AMD EPYC).", "Our DFT code, HSE06 single point with band energies (18 atoms, 3×3×3 k-mesh, bands at 1 k-point): 25 s on 16 vCPUs (AMD EPYC).", "Our DFT code, r²SCAN single point with band energies (18 atoms, 108 k-points, bands at 4 k-points): 10 s on 4 vCPUs (AMD EPYC).", "Our DFT code, r²SCAN DFPT Γ-point phonons, permittivity and Born charges with their ground state (18 atoms, 50 k-points, further k-points of its own for the field's response): 27 s on 16 vCPUs (AMD EPYC).", "pydefect, finite-size charge corrections, 9 runs: 2 to 6 s each on 4 vCPUs (Intel Xeon), summing to 27 s.", "Its runs, timed or not, include those on the perfect crystal, and any on an element, but not those behind its hull of competing phases."]}}